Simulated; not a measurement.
{"title": "HF breaking the C–C back bond of (*C)₂(*CH)CH, on diamond(100)-(2×1), with one H on each dimer atom", "sort": "cleavage of a back bond", "process": "chemical etching, by neutral molecules or atoms in a vacuum, with no ions, light or solvent", "equation": "(*C)₂(*CH)CH + HF(g) → (*C)(*CH)CHF + *CH", "notation": "A star marks an atom that is bound to the rest of the solid, a dot a dangling bond, and (g) one molecule or atom in the gas.", "surface": "diamond(100)-(2×1), with one H on each dimer atom.", "molecules": ["HF, hydrogen fluoride"], "series": [{"series": "A molecule breaks one of a surface atom's bonds (the proton's relay: none; the surface: diamond(100)-(2×1), with one H on each dimer atom; the site: 1; the bond: to *C (a back bond); the atom's end groups: H; the atom's bonds to the solid: 3)", "what_changes": "the etchant", "here": "HF"}, {"series": "A molecule breaks one of a surface atom's bonds (the etchant: HF; the proton's relay: none; the surface: diamond(100)-(2×1), with one H on each dimer atom; the site: 1; the atom's end groups: H; the atom's bonds to the solid: 3; the kind of bond: one to the solid)", "what_changes": "the bond", "here": "to *C (a back bond)"}, {"series": "A molecule breaks one of a surface atom's bonds (the etchant: HF; the proton's relay: none; the atom's end groups: H; the atom's bonds to the solid: 3; the kind of bond: one to the solid)", "what_changes": "the surface and its site, and where an atom has unlike bonds the one that breaks", "here": "diamond(100)-(2×1), with one H on each dimer atom; site 1; (*C)₂(*CH)CH; bond to *C (a back bond)"}], "method": {"slab": "The slab was cut from the bulk crystal, with 8 atomic layers and a back of H-ended dimers. The lowest 3 layers and their H are held. For this record DFT relaxed all but the 64 held atoms of the slab's 160 (C₁₂₈H₃₂), in a periodic cell of 10.06 by 10.06 Å at 90° (1.01 nm²) that is 25 Å high. The cell's sides and the held atoms' places were set beforehand, with our DFT code, another plane-wave PAW code.", "dft": "Plane-wave PAW DFT in VASP 6.6.1, with a cutoff of 500 eV, a 2×2 mesh of k-points shifted from Γ by 0.5 and 0.5 of a step, Gaussian smearing of 0.01 eV and a dipole correction. Each gas is one molecule in a box, at the same cutoff. The PAW datasets are VASP's C_GW_new, F_GW_new and H_GW, whose projectors are applied in real space on slabs. Structures were converged on r²SCAN+rVV10's own forces, to 0.03 eV/Å unless a doubt says otherwise, by our optimiser, in which a learned potential only chooses the next point. Each energy is then a single point from a fresh start, with its total moment held at a whole number. Where a closed shell on a slab had orbitals that polarise easily, or a narrow gap, a start with opposed moments was tried too, and a triplet if that won, if the gap was narrow or, in r²SCAN+rVV10, if one atom had filled and empty levels close together. A molecule with a small gap was tried at other total moments. Other methods began from r²SCAN+rVV10's moments, and on a slab kept an open shell's total. The lowest state is given, and that search can miss a lower one. The values in HSE06-D3(BJ), rev-vdW-DF2 and RPBE are such single points on r²SCAN+rVV10's structures, and not those methods' own minima or saddles. RPBE has no dispersion term, so can put a state that dispersion binds, as it does a large adsorbed molecule, far too high. Short launches in RPBE start each run, seed its spins, and print the charges of r²SCAN+rVV10's orbitals, which they then hold still. Their energies and forces, of which VASP can warn, aren't used. HSE06's exact exchange is on VASP's coarser grid (PRECFOCK = Fast), which by an estimate puts about 1% of such cases off by 0.02 to 0.05 eV, or over 10% of a small value.", "search": "Paths were searched with the potential PET-MAD (PET-MAD-S 1.6, learned from r²SCAN without spin), with D3(BJ) added. From 2 choices of reacting atoms it relaxed 96 poses with the bonds half made, tried to climb from 2 of them to saddles, and drove the bonds from 10 other starts, and found 6 paths, repeats included. 2 of the lowest paths were then tried in DFT. The record gives one that runs downhill from the gas if there is one, and otherwise the lowest, preferring those without side reactions. Each saddle has a negative curvature in DFT, and was followed down on both sides. A lower path, or another reaction altogether, may exist. Any barrier between the gas and the path's start wasn't searched for in DFT. Beside those counts, a second search from 22 new starts, with another learned potential, offered DFT one further path. The lowest product was also sought by a second search, from new starts.", "clusters": "A value “on a cluster” is the slab's in HSE06-D3(BJ), plus the named method's less HSE06-D3(BJ)'s on C9H17F, which is cut from each structure around the reacting atoms, with H on its 12 cut bonds. A gas is its own cluster. Those runs are PySCF's, all-electron and scalar-relativistic (X2C), with density fitting and no counterpoise correction. The functionals are in x2c-TZVPPall with added diffuse functions, and the VV10 and rVV10 terms are evaluated on densities that were converged without them. CCSD(T) is on restricted Hartree–Fock orbitals in x2c-TZVPPall, with a frozen core, and without the empty natural orbitals that MP2 and HSE06 hardly fill. MP2 adds those orbitals and the step to x2c-QZVPPall with diffuse functions, without extrapolating. Whatever the cluster leaves out, such as most of a molecule's binding by dispersion, stays the hybrid's. As a test of the cut, the change from r²SCAN+rVV10 to HSE06-D3(BJ) in the barrier differs by 0.04 eV between cluster and slab, or 1% of that value. In six steps of deposition, ωB97M-V's values on a cluster lay a mean 0.07 eV (6%) from its values on the whole slab in our DFT code, mostly binding more, and 0.19 eV (25%) for one adsorption.", "zero_point_terms": "They are harmonic, from the vibrations of 12 atoms at and around the reacting bonds, with all the others held. DFT's are from central differences of 0.03 Å, which soften the turning of an X–H, so that a free H₂'s or HF's reads up to about 200i cm⁻¹. "}, "known_errors": ["Where 17 saddles from the same search were set against experiments, mostly for small molecules on silicon and metals, r²SCAN+rVV10's energy from the gas was off by 0.38 eV on average (70% of their mean size), and too low in 16. Against seven measured activation energies of eliminations from silanes, halodisilanes and germanes in the gas, r²SCAN+rVV10 with zero-point terms was off by 0.18 eV on average (8%), and missed our mark on the changes between like reactions (0.28 eV off, or about 100% of their mean size). On those molecules ωB97M-V (7%) and CCSD(T) (5%) met our marks. The highest step of one atom's removal didn't predict the measured activation energies of eight whole etches of Si and SiO₂, and missed our mark. Three of those, all by halogens or their atoms, had a stage for which no path to a stable product was found, and the other five were off by 0.8 eV on average (about 80%). These checks, and any counts of repeated searches, are from calculations in our DFT code, another code. The quickest 26 of 28 steps that were searched afresh in both codes had the same sort of outcome, though in one a search found only a part of the path. Their r²SCAN+rVV10 barriers and other energies differed by a mean 0.018 eV (under 2%), and by at most 0.05 eV but for two reaction energies (0.13 and 0.28 eV), whose searches probably found different products. The other 2 weren't compared.", "In a random 44 steps with a whole barrier, a harder search from another seed moved that by a mean 0.04 eV (3%), and lowered no highest saddle by over 0.05 eV, but in two it found only a barrier 0.3 or 0.5 eV (5 or 48%) higher. Of eight with a partial or stray path, it lowered one by 1.05 eV (75% of those barriers' mean). Of 11 with no barrier, it gave a saddle in one. ", "Energies are electronic ones, extrapolated to no smearing, with no zero-point, thermal or entropy terms and no spin–orbit coupling. They hold for this slab and coverage, and the slab's size wasn't varied for this case."], "reacting_bonds": {"mechanism_searched": "The reacting C atom gains F, and the C atom from which it parts gains H.", "site_and_mechanism": "directly", "bonds_to_form": ["C113–F161", "C102–H162"], "bonds_to_break": ["F161–H162", "C113–C102"]}, "outcome": "One saddle was found on the path.", "values": [{"quantity": "barrier", "definition": "The energy of the saddle less that of the path's start.", "eV": {"r²SCAN+rVV10": 4.37, "CCSD(T) on a cluster": 4.87, "HSE06-D3(BJ)": 4.67, "rev-vdW-DF2": 4.23, "RPBE": 4.51, "ωB97M-V on a cluster": 4.75}, "agreement": "The slab's 3 methods with dispersion span 0.44 eV, or 10% of r²SCAN+rVV10's value.", "zero_point_term_to_add_eV": {"r²SCAN+rVV10": 0.06}}, {"quantity": "saddle's energy from the gas", "definition": "The energy of the saddle less that of the reactants apart. It's negative where the saddle lies below the gas's level.", "eV": {"r²SCAN+rVV10": 4.23, "CCSD(T) on a cluster": 4.79, "HSE06-D3(BJ)": 4.56, "rev-vdW-DF2": 4.13, "RPBE": 4.57, "ωB97M-V on a cluster": 4.65}, "agreement": "The slab's 3 methods with dispersion agree on the sign, and span 0.43 eV, or 10% of r²SCAN+rVV10's value. RPBE, without dispersion, has the same sign as r²SCAN+rVV10.", "zero_point_term_to_add_eV": {"r²SCAN+rVV10": 0.07}}, {"quantity": "reverse barrier", "definition": "The energy of the saddle less that of the path's end.", "eV": {"r²SCAN+rVV10": 0.9, "CCSD(T) on a cluster": 1.28, "HSE06-D3(BJ)": 1.1, "rev-vdW-DF2": 0.76, "RPBE": 0.7, "ωB97M-V on a cluster": 1.22}, "agreement": "The slab's 3 methods with dispersion span 0.34 eV, or 38% of r²SCAN+rVV10's value.", "zero_point_term_to_add_eV": {"r²SCAN+rVV10": -0.14}}, {"quantity": "largest rise", "definition": "Each method's own largest rise from one state to a later one, between the reactants and the products, among the states that it calculated. In r²SCAN+rVV10 it's from the path's start to the saddle.", "eV": {"r²SCAN+rVV10": 4.37, "CCSD(T) on a cluster": 4.87, "HSE06-D3(BJ)": 4.67, "rev-vdW-DF2": 4.23, "RPBE": 4.57, "ωB97M-V on a cluster": 4.75}, "agreement": "The slab's 3 methods with dispersion span 0.44 eV, or 10% of r²SCAN+rVV10's value.", "zero_point_term_to_add_eV": {"r²SCAN+rVV10": 0.06}}, {"quantity": "adsorption energy", "definition": "The energy of the path's start less that of the reactants apart. It's negative where the gas binds, before it reacts. Only places near the reacting sites were searched.", "eV": {"r²SCAN+rVV10": -0.14, "CCSD(T) on a cluster": -0.08, "HSE06-D3(BJ)": -0.1, "rev-vdW-DF2": -0.1, "RPBE": 0.06, "ωB97M-V on a cluster": -0.09}, "agreement": "The slab's 3 methods with dispersion agree on the sign, and span 0.04 eV, or 29% of r²SCAN+rVV10's value. RPBE, without dispersion, has the opposite sign to r²SCAN+rVV10.", "zero_point_term_to_add_eV": {"r²SCAN+rVV10": 0.01}}, {"quantity": "reaction energy", "definition": "The energy of the path's end less that of the reactants apart. It's negative where the step releases energy. The product is the minimum in which this path ends, and may not be the lowest.", "eV": {"r²SCAN+rVV10": 3.33, "CCSD(T) on a cluster": 3.51, "HSE06-D3(BJ)": 3.46, "rev-vdW-DF2": 3.37, "RPBE": 3.86, "ωB97M-V on a cluster": 3.43}, "agreement": "The slab's 3 methods with dispersion agree on the sign, and span 0.13 eV, or 4% of r²SCAN+rVV10's value. RPBE, without dispersion, has the same sign as r²SCAN+rVV10.", "zero_point_term_to_add_eV": {"r²SCAN+rVV10": 0.21}}], "rate_constants": {"about": "log₁₀ of rates in s⁻¹ over one saddle at one site, by harmonic transition-state theory. Each takes its method's energies, and r²SCAN+rVV10's quantum vibrations of the atoms that the zero-point terms cover, with those under 50 cm⁻¹ raised to that. The spread is that of the methods with dispersion. It isn't the whole error, since tunnelling, other paths, anharmonic motion and the other atoms' entropy are left out. None is given where a barrier is too low for the theory, or from a molecule that the method binds by under 3kT. They haven't been checked against measurements, and aren't rates of growth or etching.", "tables": [{"of": "From the gas over the saddle. It's for a free site and an ideal gas at 1 Torr, and holds while adsorbed molecules mostly desorb again. None is given where they would mostly fill the site.", "rates": [{"celsius": 25, "log10_per_second": {"r²SCAN+rVV10": -69.7, "CCSD(T) on a cluster": -79.2, "HSE06-D3(BJ)": -75.3, "rev-vdW-DF2": -68.0, "RPBE": -75.4, "ωB97M-V on a cluster": -76.8}, "spread_in_decades": 11.2}, {"celsius": 250, "log10_per_second": {"r²SCAN+rVV10": -38.6, "CCSD(T) on a cluster": -44.0, "HSE06-D3(BJ)": -41.8, "rev-vdW-DF2": -37.7, "RPBE": -41.8, "ωB97M-V on a cluster": -42.7}, "spread_in_decades": 6.3}, {"celsius": 600, "log10_per_second": {"r²SCAN+rVV10": -22.0, "CCSD(T) on a cluster": -25.3, "HSE06-D3(BJ)": -23.9, "rev-vdW-DF2": -21.4, "RPBE": -24.0, "ωB97M-V on a cluster": -24.5}, "spread_in_decades": 3.9}]}, {"of": "From the path's start over the saddle. The molecule can desorb instead, so this doesn't rank gases by how readily they react.", "rates": [{"celsius": 25, "log10_per_second": {"r²SCAN+rVV10": -64.0, "CCSD(T) on a cluster": null, "HSE06-D3(BJ)": -69.0, "rev-vdW-DF2": -61.6, "RPBE": null, "ωB97M-V on a cluster": -70.3}}]}, {"of": "Backwards from the path's end over the saddle.", "rates": [{"celsius": 25, "log10_per_second": {"r²SCAN+rVV10": 0.0, "CCSD(T) on a cluster": -6.5, "HSE06-D3(BJ)": -3.4, "rev-vdW-DF2": 2.4, "RPBE": 3.4, "ωB97M-V on a cluster": -5.4}, "spread_in_decades": 8.9}, {"celsius": 250, "log10_per_second": {"r²SCAN+rVV10": 5.8, "CCSD(T) on a cluster": 2.1, "HSE06-D3(BJ)": 3.8, "rev-vdW-DF2": 7.1, "RPBE": 7.7, "ωB97M-V on a cluster": 2.7}, "spread_in_decades": 5.0}, {"celsius": 600, "log10_per_second": {"r²SCAN+rVV10": 8.9, "CCSD(T) on a cluster": 6.7, "HSE06-D3(BJ)": 7.7, "rev-vdW-DF2": 9.7, "RPBE": 10.0, "ωB97M-V on a cluster": 7.1}, "spread_in_decades": 3.0}]}]}, "notes": ["A separate search over sites and conformers found no product of this equation alone that lies more than 0.05 eV below this path's."], "states": {"about": "All of these are r²SCAN+rVV10's, unless a key names another method. An atom's number is its place in the cell, and a bonded neighbour is any atom within about 1.3 times the sum of the covalent radii, which at a saddle can be a mere contact. Energies count from the surface before the step, with any arriving gas far away. An imaginary wavenumber is from DFT's curvature along a direction that the optimiser's model gave, so its size is roughly a lower limit. Stiff vibrations are the harmonic ones above 1300 cm⁻¹, of the atoms around the reacting bonds alone. A slab's gap and edges are those of the whole thin slab at its k-points, surface states and underside included, so they aren't the material's own. Those points omit Γ, so they can overstate even the slab's gap, and serve only to compare states. Where a molecule has no bound empty level, its LUMO is a state of its box. The dipole is the whole cell's, and is positive where its positive end is on top. Bader's charges are from VASP's smooth valence density, in basins that critic2 found, and in tests lay up to 0.23 e from those of our DFT code (about 6% of Si's, and 10% of H's). ", "in_order": [{"state": "the surface before the step", "is": "a minimum", "lengths_Å": {"C113–C102": 1.54}, "stiff_vibrations_per_cm": [1309, 3018, 3024, 3031], "bonded_neighbours_Å": {"C102": "C85 1.53, C117 1.54, C113 1.54, C86 1.56", "C113": "H145 1.10, C98 1.54, C102 1.54, C116 1.62"}, "bader_charges_e": {"C102": 0.0, "C113": 0.03}, "gap_eV": {"r²SCAN+rVV10": 4.36, "HSE06-D3(BJ)": 4.62}, "band_edges_from_the_vacuum_eV": {"r²SCAN+rVV10": {"highest_filled": -4.66, "lowest_empty": -0.3}, "HSE06-D3(BJ)": {"highest_filled": -5.11, "lowest_empty": -0.49}}, "dipole_e_Å": 0.0}, {"state": "the arriving gas", "is": "a molecule of HF", "lengths_Å": {"F161–H162": 0.92}, "stiff_vibrations_per_cm": [4055], "bonded_neighbours_Å": {"F161": "H162 0.92", "H162": "F161 0.92"}, "bader_charges_e": {"F161": -0.77, "H162": 0.77}, "homo_lumo_gap_eV": {"r²SCAN+rVV10": 9.72, "HSE06-D3(BJ)": 10.73}}, {"state": "the path's start", "is": "a minimum", "energy_eV": -0.14, "lengths_Å": {"C113–F161": 3.7, "C102–H162": 3.1, "F161–H162": 0.93, "C113–C102": 1.54}, "stiff_vibrations_per_cm": [1305, 2970, 3013, 3028, 3920], "bonded_neighbours_Å": {"C102": "C85 1.53, C113 1.54, C117 1.54, C86 1.57", "C113": "H145 1.10, C98 1.54, C102 1.54, C116 1.62", "F161": "H162 0.93", "H162": "F161 0.93"}, "bader_charges_e": {"C102": 0.0, "C113": 0.02, "F161": -0.78, "H162": 0.75, "sum over the atoms from the gas": -0.03}, "gap_eV": {"r²SCAN+rVV10": 4.37, "HSE06-D3(BJ)": 4.65}, "dipole_e_Å": -0.3}, {"state": "the saddle", "is": "a saddle", "energy_eV": 4.23, "lengths_Å": {"C113–F161": 1.97, "C102–H162": 1.11, "F161–H162": 1.76, "C113–C102": 2.35}, "angles_deg": {"H162–F161–C113": 45, "C102–C113–F161": 77, "F161–H162–C102": 140, "C113–C102–H162": 27}, "imaginary_wavenumber_per_cm": 389, "stiff_vibrations_per_cm": [1338, 1394, 2601, 3043, 3132, 3209], "bonded_neighbours_Å": {"C102": "H162 1.11, C117 1.51, C85 1.51, C86 1.52", "C113": "H145 1.08, C116 1.55, C98 1.57", "F161": "none", "H162": "C102 1.11"}, "bader_charges_e": {"C102": -0.05, "C113": 0.12, "F161": -0.66, "H162": 0.1, "sum over the atoms from the gas": -0.57}, "gap_eV": {"r²SCAN+rVV10": 2.62, "HSE06-D3(BJ)": 3.51}, "dipole_e_Å": -0.45}, {"state": "the path's end", "is": "a minimum", "energy_eV": 3.33, "lengths_Å": {"C113–F161": 1.41, "C102–H162": 1.05, "F161–H162": 1.8, "C113–C102": 2.59}, "stiff_vibrations_per_cm": [1327, 1345, 1444, 1523, 3020, 3091, 3132, 3560], "bonded_neighbours_Å": {"C102": "H162 1.05, C86 1.51, C117 1.51, C85 1.52", "C113": "H145 1.08, F161 1.41, C116 1.54, C98 1.71", "F161": "C113 1.41", "H162": "C102 1.05"}, "bader_charges_e": {"C102": 0.04, "C113": 0.56, "F161": -0.68, "H162": -0.01, "sum over the atoms from the gas": -0.68}, "gap_eV": {"r²SCAN+rVV10": 4.34, "HSE06-D3(BJ)": 4.59}, "dipole_e_Å": -0.12}]}, "structures": {"about": "Positions in Å of the reacting groups and the atoms that hold them, with the vacuum along +z. The minima and saddles are r²SCAN+rVV10's. The slab is periodic in its plane, so two bonded atoms may be printed a cell apart.", "the path's start": "C85 8.80 7.59 11.31; C86 8.80 10.07 11.50; C98 6.29 8.74 12.31; C102 8.80 8.74 12.31; C113 7.54 8.37 13.11; C116 7.55 6.75 13.10; C117 10.06 8.37 13.12; H145 7.52 8.78 14.14; F161 8.94 10.14 16.05; H162 8.73 9.69 15.27", "the saddle": "C85 8.78 7.62 11.34; C86 8.85 10.11 11.46; C98 6.22 8.69 12.39; C102 8.95 8.81 12.25; C113 7.12 8.10 13.53; C116 7.50 6.65 13.16; C117 10.13 8.40 13.10; H145 6.65 8.14 14.50; F161 8.10 9.25 14.79; H162 8.19 8.93 13.06", "the path's end": "C85 8.78 7.62 11.34; C86 8.87 10.11 11.43; C98 6.22 8.67 12.47; C102 8.92 8.84 12.24; C113 7.05 7.92 13.77; C116 7.49 6.56 13.19; C117 10.11 8.42 13.08; H145 6.29 7.69 14.50; F161 7.93 8.63 14.62; H162 8.11 9.00 12.87"}, "run_times": ["search for the step's paths with the learned potential PET-MAD and D3(BJ) (162 atoms): 1,565 s on 16 vCPUs (Intel Xeon).", "starts for a second search with the learned potential PET-MAD and D3(BJ) (162 atoms): 601 s on 8 vCPUs (AMD EPYC).", "searches for saddles and their ends with a learned potential, and not DFT (162 atoms): 36 s on one shared H100.", "single points on a second search's paths with the learned potential PET-MAD and D3(BJ) (162 atoms): 50 s on 4 vCPUs (AMD EPYC).", "search for the lowest product with the learned potential PET-MAD and D3(BJ) (162 atoms): 284 s on 16 vCPUs (Intel Xeon).", "first guesses at the step's saddles with the learned potential PET-MAD and D3(BJ) (162 atoms): 361 s on 16 vCPUs (AMD EPYC).", "relaxations with a learned potential, and not DFT (162 atoms): 45 s on one shared H100.", "checks of the proposed structures with the learned potential PET-MAD and D3(BJ) (162 atoms): 34 s on 8 vCPUs (Intel Xeon).", "single points of a molecule or a capped cluster in HSE06-D3(BJ), ωB97M-V, r²SCAN+rVV10, in a triple-zeta basis, in PySCF, 5 runs (2 to 27 atoms): 10 to 232 s each on 8 vCPUs (AMD EPYC).", "CCSD(T) of a molecule or a capped cluster in a triple-zeta basis, with MP2 in a quadruple-zeta one, in PySCF, 4 runs (25 to 27 atoms): 712 to 1,642 s each on 16 vCPUs (AMD EPYC, Intel Xeon).", "CCSD(T) of a molecule or a capped cluster in a triple-zeta basis, with MP2 in a quadruple-zeta one, in PySCF (2 atoms): 10 s on 8 vCPUs (AMD EPYC)."]}